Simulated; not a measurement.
{"formula": "BaTiS3", "space_group": "P6_3/mmc", "property": "phonon-limited electrical resistivity", "method": {"name": "An attempt at harmonic phonons and their coupling to the electrons by linear response in r²SCAN, without spin–orbit coupling", "program": "dft", "known_error": "In our tests, several metals that have been made had an imaginary phonon in PBEsol, and of the 48 that didn't, three had one in r²SCAN."}, "notes": ["The remaining notes are on the crystal's structure and ground state.", "A real form can lie above another if it is made at high pressure or temperature. DFT can also misrank two forms, as r²SCAN puts rutile above anatase, and hcp Co above bcc."], "caution": "The crystal's structure or ground state is in some doubt; see the notes after the results.", "structure": {"cell": {"a": 6.779, "c": 5.843}, "sites": [["Ba", "2c", "1/3", "2/3", 0.25], ["Ti", "2a", 0, 0, 0], ["S", "6h", 0.8351, 0.6702, 0.25]], "relaxed_in": "r²SCAN", "starting_structure": "a calculated one from the Materials Project"}, "values": {"resistivity_300K_microohm_cm": null}, "ground_state": {"method": "r²SCAN", "program": "dft", "energy_above_hull_meV_per_atom": 13, "magnetic_order": "none"}, "notes_on_the_results": {"notes": ["No value is given. In r²SCAN it has an imaginary harmonic phonon, of 20.8i meV at Γ. The crystal may distort, or be held by its atoms' own motion, or the functional may be wrong. In that phonon, Ti has 62% of the atoms' mean square displacement and S 38%. That displacement is 100% along c. Of the mean square motion between Ti and its nearest neighbours (S), 36% is along the bonds and the rest across them.", "The remaining notes are on the crystal's structure and ground state.", "The crystal lies 13 meV per atom above another structure of this formula, one from Alexandria in space group Cc.", "The ground state's bands, in r²SCAN, touch or overlap only slightly, and that functional can close a real gap."]}, "run_times": {"this_property": ["r²SCAN single point, 3 runs (10 atoms): from 11 s (4×4×4 k-mesh) to 25 s (576 k-points) on 4 vCPUs (Intel Xeon), summing to 51 s.", "r²SCAN relaxation (10 atoms, 5×5×5 k-mesh, 3 steps): 16 s on 4 vCPUs (Intel Xeon).", "r²SCAN DFPT electron–phonon coupling with its ground state, Boltzmann resistivity and Eliashberg equations, stopped early after an imaginary phonon (10 atoms, 6×6×6 k-mesh, 2×2×2 q-mesh): 3.0 min on 60 vCPUs (Intel Xeon).", "Together these used 3.1 vCPU-hours."]}}